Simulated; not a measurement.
{"formula": "LiSr2(CN2)Br3", "space_group": "Fd-3m", "property": "point defect", "of": {"defect": "Li vacancy"}, "method": {"name": "r²SCAN supercell at one k-point, searched from several starting structures in PBEsol, corrected for its size, and set against HSE06's band edges", "program": "VASP 6.6.1, with our DFT code for the band edges and the permittivity, and pydefect 0.10.1 for the correction"}, "notes": ["Charges from +1 to −1 were calculated, in a supercell of 72 atoms whose images lie 10.3 Å apart. There, at one mean-value k-point, away from Γ, VASP relaxed six defect structures with PBEsol, and then, with r²SCAN, the best at each charge that the defect held. A relaxation stops, often at its first step in the second functional, once it is predicted to gain under 4 meV more in the first or 8 meV in the second, and that gain is counted. One that runs out of steps may have up to 50 meV left. The size correction (after Kumagai and Oba) uses a static permittivity of 12.5.", "The remaining notes are on the crystal's structure and ground state.", "The gap in r²SCAN is typically 20 to 30% too narrow, by our tests."], "caution": "Some of these results are doubtful; see the notes after them.", "structure": {"origin_choice": 2, "cell": {"a": 14.632}, "sites": [["Li", "16c", 0, 0, 0], ["Sr", "32e", 0.2783, 0.2783, 0.2783], ["C", "16d", 0.5, 0.5, 0.5], ["N", "32e", 0.4517, 0.4517, 0.4517], ["Br", "48f", 0.3211, 0.125, 0.125]], "relaxed_in": "r²SCAN", "starting_structure": "a calculated one from the Materials Project"}, "values": {"stable_charges": null, "transition_levels": null, "formation_energy_with_fermi_level_at_valence_band_top_eV": null, "formation_energy_with_fermi_level_in_mid_gap_eV": null}, "ground_state": {"method": "r²SCAN", "program": "our DFT code", "energy_above_hull_meV_per_atom": 0, "magnetic_order": "none"}, "notes_on_the_results": {"notes": ["The band edges are HSE06's, by our DFT code, 5.2 eV apart. Aligned by the mean electrostatic potential, HSE06's valence-band top lies 0.56 eV below r²SCAN's, and its conduction-band bottom 0.04 eV below r²SCAN's, whose gap is 4.70 eV with the supercell's settings. Unless it is said below, a deep level stays put while those edges move, so its depth changes by that edge's shift.", "The defect's levels aren't settled, since at a charge of +1 a run didn't finish or didn't settle.", "The study goes on without counting those runs of the defect, so none of the numbers below is settled. That leaves no calculated state at a charge of +1, though one there may be stable. It may lie far lower, so any formation energy below may be far too high, and any charge beyond those that were calculated is a guess. As the Fermi level rises through the gap, the defect's charge goes from 0 to −1. (0/−1) lies 0.94 eV above the valence-band top and 4.28 eV below the conduction-band bottom: its hole traps itself on and around one N (one with 1 C and 3 Sr neighbours). That comes from the closed shell's own orbital, counted from the band edge, which avoids the self-interaction that spreads such a carrier. This level moves with that edge, so HSE06's shift is no part of its depth.", "At a charge of −1, its 6 nearest Br (at first 2.79 Å away) move about 0.15 Å outwards. At a charge of 0 the defect has the trapped hole. 42% of its orbital is on one N, with 42% on another N nearby. The first N's bond to C, of 1.23 Å, hardly changes, and its 3 bonds to Sr, of 2.57 Å, lengthen by between 0.07 and 0.18 Å.", "Formation energy, not settled: 0.75 eV with the Fermi level in mid-gap (2.42 eV at the valence-band top and −1.86 eV at the conduction-band bottom), under the conditions of growth that favour the defect most, with a chemical potential, counted from the element at 0 K, of −1.05 eV for Li, in equilibrium with elemental C, N₂ gas at 1000 K and 1 bar, solid Sr₂(CN₂)Br₂ from OQMD and solid SrBr₂ from the Materials Project. Under the conditions that favour it least, it costs 1.01 eV more. Where the energy is below zero, the defect would form until it had moved the Fermi level.", "At a charge of 0 the defect can capture an electron from the conduction-band bottom, which frees 4.28 eV. Its luminescence isn't settled, since its levels aren't, so these numbers are only for information. The atoms then move, by 3.5 amu^½ Å in mass-weighted distance, and give 0.82 eV to phonons, so the emission peaks at 3.46 eV. Of that relaxation, 0.31 eV is the correction for the cell's size, mostly for the ions' polarisation beyond it. The motion and its forces are only those within the cell. By the forces that set off that motion, the phonons' mean energy is 43 meV, and so the Huang–Rhys factor is 19. That makes the band 0.44 eV wide at half its height in the cold, and 0.54 eV at 300 K. The two states' parabolas cross 3.7 eV up, which is the classical barrier to capture without light. Any error in HSE06's gap passes into these energies.", "At a charge of +1 at least one starting structure didn't settle, or rearranged the whole cell, and is left out."], "on_the_method": {"known_error": "This sort of defect wasn't checked systematically, but donors' levels deeper than 0.1 eV were 0.4 eV from measured ones on average, and anion vacancies' 0.6 eV; formation energies were 0.5 eV off for Schottky and Frenkel pairs, nearly all in halides, and a like calculation of neutral oxygen vacancies was 0.8 eV off."}}, "run_times": {"this_property": ["Our DFT code, r²SCAN single point (36 atoms, 16 k-points): 15 s on 4 vCPUs (Intel Xeon).", "Our DFT code, HSE06 single point (36 atoms, 2×2×2 k-mesh): 86 s on 16 vCPUs (Intel Xeon).", "Our DFT code, r²SCAN single point with band energies (36 atoms, 3×3×3 k-mesh, bands at 4 k-points): 48 s on 4 vCPUs (Intel Xeon).", "Our DFT code, r²SCAN DFPT Γ-point phonons, permittivity and Born charges with their ground state (36 atoms, 16 k-points, further k-points of its own for the field's response): 2.1 min on 16 vCPUs (Intel Xeon).", "pydefect, finite-size charge corrections, 9 runs: 2 to 6 s each on 4 vCPUs, summing to 28 s.", "Its runs, timed or not, include those on the perfect crystal, and any on an element, but not those behind its hull of competing phases."]}}